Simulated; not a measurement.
{"conductor": "Rh (fcc)", "space_group": "Fm-3m (225)", "shape": "a free-standing wire along [111]", "atoms_in_the_bare_cut's_repeat": "Rh42", "nominal_diameter_nm_at_r²SCAN's_lattice": 1.06, "series": ["The wires of Rh (fcc) along [111]"], "about": "The ballistic conductance counts the channels that are open along the current, with the atoms at rest. It's the most that this perfect periodic structure could pass, with ideal contacts, and isn't a resistivity: a real line conducts far less once it's longer than a mean free path, and roughness can scatter its surface's states most.", "method": "Plane-wave PAW DFT in VASP, in r²SCAN, PBEsol and RPBE, at 450 eV, with the datasets Rh_pv, about 11 Å of vacuum and no dipole correction. The structure is r²SCAN's, and in PBEsol and RPBE it's scaled evenly to that method's own bulk volume, without being relaxed again. The self-consistent run, which gives the work function, has a Gaussian smearing of 0.06 eV, and k-points that span 60 Å or more. In its fixed potential we took the bands and their slopes at 30 k-points in r²SCAN, on a mesh that is 3 times as fine near the Fermi level. Our own script then continued each level linearly across its cell of that mesh, found the chemical potential at 300 K, and averaged the number of open channels over the electrons' energies. The bulk's values are calculated likewise, along the same direction. The nominal diameter and cross-section are those of a cylinder that holds the conductor's atoms at the bulk's mean volume for an atom. The excess energy is at 0 K, over as much of the bulk crystal as its atoms make. 1 fΩ m² is 10⁻¹⁵ Ω m², and one quantum is 77.5 µS.", "structure_found_by": "Of the round cuts of about this diameter through the crystal, we took the one that breaks the fewest bonds for its girth, by a count of bonds and not by DFT. It keeps r²SCAN's bulk lattice along its axis, in the shortest repeat. PBEsol relaxed all its atoms, both as cut and from a shaken start with no symmetry. The shaken one ended no lower, to within 11 meV, so r²SCAN then relaxed the other. Longer repeats and other packings weren't searched, so it needn't be the lowest form, and a real wire might reconstruct or break up. r²SCAN's relaxation has 0.1 eV of smearing, and k-points that span 40 Å or more. With those it also tried a start with parallel moments and one with mixed signs. The cell is 0.633 eV lower with moments, so it was relaxed again with them, and the other methods start from those. Each method's final run also started from larger moments, whose state is taken, with no further relaxation, if it's over 3 meV lower. Another magnetic order may be lower still.", "tests": "Our sums gave free electrons' exact conductance within 1% in one, two and three dimensions, but they can miscount at a node or a small gap, usually upwards, unless the mesh there is very fine. Several metals' bulk conductances are within about 1% of those that a second code, our DFT code, gave by another method, and CoSi's and CuAl2's within 3%. A finer mesh moved most tested bulks' by at most about 1%. In six wires, of Cu, Ru, Mo, NiAl, CoSi and NbAs, a cutoff of 600 eV, 5 Å more vacuum or denser k-points in the self-consistent run moved r²SCAN's conductance by at most 1.3%, its excess energy by 0.2% and its work function by 0.09 eV (2%). Two other settings matter more. ", "lab_check": "The conductance hasn't been checked against measurements. The work functions missed our check, on 24 clean faces of ten elements, in films of 1.5 nm or more, against Derry, Kern and Worth's recommended values (as arXiv:1902.07811 quotes them). On average r²SCAN's were 0.28 eV (5.9%) off, PBEsol's 0.20 eV (4.2%) and RPBE's 0.41 eV (8.7%), mostly too low, where our mark was 5%. Their changes between faces were 38 to 43% off, against a mark of 35%, though about 89% had the right sign.", "doubts": ["Some of these results are doubtful; see the notes after them."], "results": {"r²SCAN": {"ballistic_conductance_along": {"[111]": {"in_quanta_of_2e2_over_h": 4.77, "per_area_of_the_cross_section_per_fOhm_m2": 0.421, "the_bulk's_per_fOhm_m2": 2.21, "over_the_bulk's": 0.191, "quanta_with_the_chemical_potential_shifted_by_eV": {"-0.2": 5.91, "-0.1": 6.1, "+0.1": 5.73, "+0.2": 4.79}, "percent_in_the_up_spin": 50, "conductivity_over_the_bulk's_if_all_states_had_one_lifetime": 0.038}}, "density_of_states_at_the_chemical_potential_per_eV_and_atom_of_the_conductor": 1.12, "the_bulk's_density_of_states": 1.23, "work_function_eV": 4.5, "excess_energy_eV_per_atom": 0.888, "excess_energy_per_nominal_surface_J_m2": 2.73, "moments_in_the_atoms'_spheres_muB": {"least": -1.18, "most": 1.1, "sum": 5.44}}, "PBEsol": {"lengths_scaled_by": 0.9935, "ballistic_conductance_along": {"[111]": {"in_quanta_of_2e2_over_h": 5.59, "per_area_of_the_cross_section_per_fOhm_m2": 0.5, "the_bulk's_per_fOhm_m2": 2.22, "over_the_bulk's": 0.225, "quanta_with_the_chemical_potential_shifted_by_eV": {"-0.2": 8.19, "-0.1": 6.88, "+0.1": 6.55, "+0.2": 6.63}, "percent_in_the_up_spin": 48, "conductivity_over_the_bulk's_if_all_states_had_one_lifetime": 0.0413}}, "density_of_states_at_the_chemical_potential_per_eV_and_atom_of_the_conductor": 1.77, "the_bulk's_density_of_states": 1.24, "work_function_eV": 4.73, "excess_energy_eV_per_atom": 0.973, "excess_energy_per_nominal_surface_J_m2": 3.03, "moments_in_the_atoms'_spheres_muB": {"least": -0.36, "most": 0.31, "sum": 0.96}}, "RPBE": {"lengths_scaled_by": 1.0128, "ballistic_conductance_along": {"[111]": {"in_quanta_of_2e2_over_h": 4.94, "per_area_of_the_cross_section_per_fOhm_m2": 0.425, "the_bulk's_per_fOhm_m2": 2.16, "over_the_bulk's": 0.197, "quanta_with_the_chemical_potential_shifted_by_eV": {"-0.2": 7.23, "-0.1": 6.04, "+0.1": 4.98, "+0.2": 5.07}, "percent_in_the_up_spin": 52, "conductivity_over_the_bulk's_if_all_states_had_one_lifetime": 0.0319}}, "density_of_states_at_the_chemical_potential_per_eV_and_atom_of_the_conductor": 1.77, "the_bulk's_density_of_states": 1.38, "work_function_eV": 4.43, "excess_energy_eV_per_atom": 0.75, "excess_energy_per_nominal_surface_J_m2": 2.25, "moments_in_the_atoms'_spheres_muB": {"least": -0.76, "most": 0.73, "sum": 3.2}}}, "agreement_on_the_conductance_per_area": {"[111]": {"range_across_methods_as_percent_of_their_mean": 18, "it_is": "below the bulk's in every method"}}, "inside_the_wire": {"about": "In r²SCAN. The shares of the conductance along [111] weigh each state by its projections on the atoms' spheres, which favour d orbitals.", "a_bond_joins_atoms_of_the_ideal_cut_within_A": 3.23, "percent_of_the_bulk's_bonds_lost": 25, "mean_change_in_a_bond's_length_percent": -1.4, "widest_distance_across_between_nuclei_A": 9.4, "percent_of_atoms_that_lost_a_bond": 71, "percent_of_the_conductance_on_those": 74}, "structure_in_r²SCAN": {"repeat_A": [[6.5896, 0.0, 0.0]], "currents'_directions": {"[111]": [1.0, 0.0, 0.0]}, "atoms_A": [["Rh", -0.004, 4.487, 8.663], ["Rh", 4.397, 5.241, 9.97], ["Rh", 2.197, 6.004, 8.658], ["Rh", 2.197, 3.735, 9.968], ["Rh", 4.396, 5.249, 7.351], ["Rh", -0.003, 6.759, 9.965], ["Rh", 4.408, 2.959, 8.675], ["Rh", 2.169, 3.738, 7.326], ["Rh", 0.02, 6.765, 7.323], ["Rh", -0.015, 4.467, 11.287], ["Rh", 4.373, 7.541, 8.666], ["Rh", 2.224, 6.024, 11.286], ["Rh", -0.004, 2.076, 9.93], ["Rh", -0.006, 4.419, 5.949], ["Rh", 4.397, 2.938, 11.424], ["Rh", 2.194, 6.09, 5.946], ["Rh", -0.006, 2.126, 7.267], ["Rh", 2.199, 8.396, 9.94], ["Rh", 4.399, 7.557, 11.385], ["Rh", 2.173, 1.415, 8.64], ["Rh", 4.401, 2.931, 5.995], ["Rh", 2.197, 8.369, 7.293], ["Rh", 4.399, 5.27, 12.712], ["Rh", 4.383, 7.571, 5.992], ["Rh", 2.22, 3.725, 12.641], ["Rh", 0.011, 9.096, 8.634], ["Rh", -0.008, 6.774, 12.651], ["Rh", 4.387, 5.248, 4.771], ["Rh", 2.197, 1.503, 11.257], ["Rh", 4.359, 0.751, 9.988], ["Rh", 2.243, 3.783, 4.752], ["Rh", 0.006, 8.993, 11.256], ["Rh", -0.047, 6.712, 4.744], ["Rh", 0.034, 2.225, 12.542], ["Rh", 2.206, 1.505, 6.037], ["Rh", 4.373, 0.739, 7.363], ["Rh", 4.44, 9.748, 10.002], ["Rh", 2.15, 8.276, 12.535], ["Rh", -0.016, 9.011, 6.043], ["Rh", 0.02, 4.493, 13.865], ["Rh", 4.409, 9.772, 7.362], ["Rh", 2.187, 6.024, 13.865]], "their_moments_muB": [0.06, 0.06, -0.33, 0.14, -0.09, -0.09, 0.54, 0.26, -0.59, 0.54, -0.59, 0.26, 0.66, -0.14, 0.66, -0.32, 0.45, -0.32, -0.14, 0.87, 0.75, -0.57, 0.45, -0.93, 0.87, -0.93, 0.75, -0.3, 0.74, 1.0, 0.68, -0.3, -0.96, 1.0, 1.1, 1.07, -0.97, 0.68, -1.17, 1.07, -1.17, 1.1]}, "notes_on_the_results": {"doubts": ["It has moments in r²SCAN, unlike the bulk in these runs. r²SCAN tends to overestimate a metal's moments, so they may be too large or spurious.", "The methods differ by over half on the largest moment, which is part of their spread."]}, "run_times": ["r²SCAN relaxation of a bulk crystal, in VASP, 2 runs (1 atoms): 15 to 30 s each on 16 vCPUs (AMD EPYC).", "r²SCAN bands of a bulk crystal, in VASP (1 atoms): 231 s on 16 vCPUs (Intel Xeon).", "PBEsol relaxation of a bulk crystal, in VASP, 2 runs (1 atoms): 5 to 12 s each on 16 vCPUs (AMD EPYC).", "PBEsol bands of a bulk crystal, in VASP (1 atoms): 99 s on 16 vCPUs (AMD EPYC).", "RPBE relaxation of a bulk crystal, in VASP, 2 runs (1 atoms): 14 to 16 s each on 16 vCPUs (AMD EPYC).", "RPBE bands of a bulk crystal, in VASP (1 atoms): 103 s on 16 vCPUs (AMD EPYC).", "PBEsol relaxation of a wire, in VASP, 2 runs (42 atoms): 2,532 to 3,546 s each on 32 vCPUs (AMD EPYC).", "r²SCAN relaxation of a wire, in VASP, 2 runs (42 atoms): 4,087 to 4,871 s each on 32 vCPUs (AMD EPYC, Intel Xeon).", "r²SCAN single point of a wire, in VASP, 3 runs (42 atoms): 2,667 to 5,107 s each on 32 vCPUs (AMD EPYC).", "r²SCAN bands of a wire, in VASP (42 atoms): 16,076 s on 32 vCPUs (AMD EPYC).", "r²SCAN single point of a bulk crystal, in VASP (1 atoms): 52 s on 16 vCPUs (AMD EPYC).", "PBEsol bands of a wire, in VASP (42 atoms): 11,408 s on 32 vCPUs (Intel Xeon).", "PBEsol single point of a wire, in VASP (42 atoms): 3,150 s on 32 vCPUs (Intel Xeon).", "PBEsol single point of a bulk crystal, in VASP (1 atoms): 19 s on 16 vCPUs (AMD EPYC).", "RPBE bands of a wire, in VASP (42 atoms): 9,292 s on 32 vCPUs (AMD EPYC).", "RPBE single point of a wire, in VASP (42 atoms): 4,100 s on 32 vCPUs (Intel Xeon).", "RPBE single point of a bulk crystal, in VASP (1 atoms): 19 s on 16 vCPUs (Intel Xeon)."]}